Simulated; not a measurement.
{"formula": "LiMnF4·H2O", "space_group": "Pnma", "property": "lattice thermal conductivity", "of": {"temperature_K": 600}, "method": {"name": "the phonons' Boltzmann equation with three-phonon, four-phonon and isotope scattering but none by spins, and wave-like tunnelling between branches, on forces from r²SCAN+U", "program": "The DFT code, phono3py 4.13 and FourPhonon 1.3, with our own scripts for the force constants", "known_error": "In our tests near 300 K, some in PBEsol, crystals that were too anharmonic for this method or had imaginary modes came out at 0.3 to 4 times the measured value."}, "notes": ["The crystal is taken as perfectly ordered, and any mixing of its elements on one kind of site, as in a solid solution, would usually lower the conductivity, and greatly if their masses differ widely.", "The forces are those of the ferromagnetic state that was calculated, at 0 K. Heat that the spins carry is left out, and so is their scattering of phonons. That scattering would lower the lattice's part, above all where the spins are disordered. In our test at 300 K, MnF₂, MnO and MnTe, and NiO and Fe₂O₃ with a U, came out at 0.7 to 1.4 times their measured conductivities, but Cr₂O₃ at 3.4 times.", "An element's sites are numbered in the order in which the structure lists them.", "Wavevectors q are in the reciprocal axes of the conventional cell.", "The remaining notes are on the crystal's structure and ground state.", "In our tests on five chlorides and bromides, the gap in r²SCAN with a U was up to 1.5 eV too narrow. We have tested no fluoride, whose gap may be several eV too narrow.", "r²SCAN+U can choose the wrong magnetic order, or give one to a crystal that really has none."], "caution": "Some of these results are doubtful; see the notes after them.", "structure": {"cell": {"a": 5.321, "b": 12.256, "c": 5.422}, "sites": [["Li", "4c", 0.2084, 0.25, 0.2694], ["Mn", "4a", 0, 0, 0], ["O", "4c", 0.4503, 0.25, 0.9565], ["H", "8d", 0.1029, 0.6864, 0.3642], ["F", "8d", 0.0364, 0.6407, 0.8885], ["F", "8d", 0.2198, 0.544, 0.3163]], "relaxed_in": "r²SCAN+U (U = 1.7 eV on Mn)", "starting_structure": "a calculated one from the Materials Project"}, "values": {"conductivity_W_per_m_K": null}, "ground_state": {"method": "r²SCAN+U", "program": "dft", "energy_above_hull_meV_per_atom": 0, "magnetic_order": "ferromagnetic", "kind_of_order_is_decided_in_this_method": false}, "notes_on_the_results": {"notes": ["The conductivity isn't settled, since at 600 K the calculated widths of its phonons are on average 67.8% of their frequencies, counting none as over 100%, and we trust this perturbation theory only up to 8%. Without four-phonon scattering, whose calculated rates are unsure once they are so high, the mean width would be 10.1%. The fitted force constants give no imaginary phonon.", "The solution itself came to 1.83 W/(m K), as a mean over directions. That and the figures below may be far off, and count as no values. In our tests, crystals that were too anharmonic mostly came out at 0.4 to 0.9 times their measured conductivities, but CuI at 4 times. The force constants were fitted to the forces in 40 randomly displaced supercells, with Born charges found by perturbation theory with PBEsol+U, on the crystal as relaxed in that, with a U of 3.9 eV on Mn.", "By direction, the solution came to 1.14 W/(m K) along a, 2.91 along b and 1.44 along c.", "The heat capacity is 3.58 MJ/(m³ K). In displacements as large as classical thermal motion's, the cubic forces are 27% of the harmonic ones. The strongest bonds set that figure, which says little of a loosely held atom. Over all the modes, most of which carry little heat, the phonons' widths are on average 67.8% of their frequencies, and would be 10.1% without four-phonon scattering. Four-phonon collisions make 37% of the scattering of those that carry the heat.", "Half of the heat is carried by phonons below 57 cm⁻¹, and nine tenths below 108, in a spectrum that reaches 3753 and whose widest gap runs from 1615 to 3656. Half is carried by free paths of over 3.6 nm, in modes that hold 0.46% of the heat capacity. Half is carried by phonons that are faster than 2.9 km/s, and half by those that live longer than 1.1 ps. These medians follow whichever modes still carry the heat, so more scattering can raise them. Those figures are of the mean over directions. In the worst one, half of the heat is carried by modes that hold 0.27% of the heat capacity, and the carriers' velocities have a median component that way of 2.7 km/s, and their lifetimes a median of 1.1 ps. In the best, those are 0.18%, 2.2 km/s and 0.89 ps.", "By frequency, 22% of the heat is carried below 40 cm⁻¹, and from there, in steps of 20 cm⁻¹, the shares are 34, 22, 10, 4, 2, 1 and 1%, with 5% above 180. By branch, counted from the lowest at each wavevector, the first 6 carry 26, 26, 15, 9, 10 and 1%, and the other 102 together 12%.", "These are the 8 modes with the largest shares of the heat on this mesh of 147 wavevectors, each with its number of equivalent wavevectors, its frequency, speed and lifetime, and their joint share: branch 3 at q = (0, 0, 1/7), ×2, 41 cm⁻¹, 4.4 km/s, 3.5 ps, 5.7%; branch 3 at q = (1/7, 0, 0), ×2, 43 cm⁻¹, 4.6 km/s, 2.6 ps, 4.7%; branch 1 at q = (1/7, 0, 1/7), ×4, 32 cm⁻¹, 2.5 km/s, 4.8 ps, 4.3%; branch 4 at q = (1/7, 0, 1/7), ×4, 66 cm⁻¹, 4.6 km/s, 1.1 ps, 3.5%; branch 2 at q = (0, 0, 1/7), ×2, 34 cm⁻¹, 3.8 km/s, 2.9 ps, 3.4%; branch 1 at q = (1/7, 1/3, 0), ×4, 41 cm⁻¹, 3.2 km/s, 2.1 ps, 3.2%; branch 2 at q = (0, 1/3, 0), ×2, 30 cm⁻¹, 3.2 km/s, 3.2 ps, 3.1%; branch 5 at q = (0, 1/3, 0), ×2, 59 cm⁻¹, 5.8 km/s, 0.92 ps, 2.9%. The modes nearest Γ also stand for the longer waves that the mesh misses, so their shares, and those of the lowest frequencies, depend on the mesh. The four-phonon rates are sampled at random, so the lifetime and share of a mode that is scattered mostly that way can be far off.", "It would be 19% higher without four-phonon scattering, the same with one isotope of each element, and the same by relaxation times. Tunnelling between modes gives 81% of it, or 1.5 W/(m K), which is left out of the shares of the heat above. Our own correction for the longest sound waves, which phono3py's mesh samples poorly, gives 4% of the conductivity. In grains of 100 nm, whose walls scatter every phonon, it is 1.81 W/(m K), or 99% as much. That includes 1.5 W/(m K) of tunnelling, which was calculated again with the walls' scattering added to the modes' widths. Of the heat in those grains, tunnelling aside, half is carried below 58 cm⁻¹ and nine tenths below 115, and the lowest three branches carry 66%. With tunnelling, the conductivity within such a grain is 1.11 W/(m K) along a, 2.90 along b and 1.41 along c. Tunnelling isn't calculated again for the mean values without four-phonon scattering and with one isotope of each element, but is held at 1.5 W/(m K).", "By the fitted force constants, the lowest optical mode at Γ is 60 cm⁻¹, moving the atoms mostly along a, with 53% of its kinetic energy on F (35% on F2 and 18% on F1) and 46% on Mn; and the lowest mode of the waves that double the cell, at q = (0, 1/2, 0), is 37 cm⁻¹, moving the atoms mostly along a, with 50% of its kinetic energy on F (27% on F2 and 23% on F1) and 37% on Mn. Under 40 cm⁻¹ the fit can be off by tens of cm⁻¹, and can hide a weak instability. A mode can be low because its atoms are heavy, so these shares needn't show which atom is held most loosely.", "At 600 K its phonons are strongly damped. Heat then also shifts their frequencies, which is left out, and can change the value by a third or more. The widths and the four-phonon share may be too high, and the conductivity too low, since the crystal has stiff bonds, with phonons up to 3753 cm⁻¹, and where such bonds swing, as in a molecular ion, this method can overstate four-phonon scattering. Hydrogen's zero-point motion is large, and its effect on the force constants is left out. In our test, r²SCAN gave LiH 1.5 times its measured conductivity, and NaH 3 times a pressed pellet's.", "A separate calculation of its harmonic spectrum, by frozen waves, found no imaginary mode at its own wavevectors.", "The remaining notes are on the crystal's structure and ground state.", "The magnetic order is undecided, since the lowest states are too close to rank with confidence.", "The gap depends on the order: in r²SCAN+U and on the same k-points, another state, with opposed spins and no net moment, has a gap that is 0.06 eV wider."]}, "run_times": {"this_property": ["Drawing of randomly displaced supercells: 2 s on 4 vCPUs (AMD EPYC).", "r²SCAN+U single point, 44 runs (spin-polarised): from 42 s (144 atoms, 6 k-points) to 2.5 min (144 atoms, 12 k-points) on 16 vCPUs (AMD EPYC), summing to 55 min.", "PBEsol+U single point, 2 runs (36 atoms, 36 k-points, spin-polarised): 23 to 24 s each on 4 vCPUs (AMD EPYC).", "PBEsol+U single point (36 atoms, 100 k-points, spin-polarised): 19 s on 16 vCPUs (AMD EPYC).", "PBEsol+U search for the lowest filling of the orbitals (36 atoms, 8 k-points, spin-polarised, light settings): 75 s on 4 vCPUs (AMD EPYC).", "PBEsol+U relaxation (36 atoms, 36 k-points, spin-polarised, 8 steps): 21 s on 16 vCPUs (AMD EPYC).", "PBEsol+U single point with band energies, 3 runs (36 atoms, 100 k-points, spin-polarised): from 16 s (bands at 6 k-points) to 34 s (bands at 71 k-points) on 16 vCPUs (AMD EPYC), summing to 69 s.", "PBEsol+U DFPT permittivity and Born charges with their ground state (36 atoms, 48 k-points, further k-points of its own for the field's response, spin-polarised): 78 s on 16 vCPUs (AMD EPYC).", "phono3py and FourPhonon, phonon Boltzmann transport with three-phonon scattering and randomly sampled four-phonon processes, after a fit of force constants to given forces (36 atoms, 147 three-phonon q-points): 7.4 min on 16 vCPUs (AMD EPYC).", "Together these used 18 vCPU-hours."]}}